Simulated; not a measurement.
{"formula": "Ta4AlC3", "space_group": "P6_3/mmc", "property": "the thermal expansion, the Grüneisen parameter, and the volume and bulk modulus when warm", "method": {"name": "quasi-harmonic phonons, starting from the crystal as relaxed in r²SCAN", "program": "The DFT code; the learned potential PET-OMAD; the learned potential PET-MAD; the learned potential PET-OMat", "settings": {"functional": "r2SCAN", "axes": false}, "run_in": "r²SCAN", "by_quantity": ["bulk modulus: r²SCAN, Reuss's bound at 300 K", "Grüneisen parameter: r²SCAN, quasi-harmonic to first order, at 300 K", "heat capacity: r²SCAN, quasi-harmonic to first order, at constant pressure, with the electrons' part, if any, at 300 K", "linear thermal expansion: r²SCAN, quasi-harmonic to first order, at 300 K; a mean over directions", "mean linear thermal expansion: r²SCAN, quasi-harmonic to first order; a mean over directions"], "in_general": "Phonons at a few wavevectors are calculated with the crystal pulled and pushed, after relaxing it in the chosen functional. Grüneisen's relation gives the expansion, at the volume of 0 K. Further anharmonicity and magnetic disorder are left out. For 50 simple crystals at 300 K, PBEsol and r²SCAN were typically 5–10% off measurement, and one time in ten a quarter off (Adachi, 2009; Corruccini and Gniewek, 1961; others). The DFT code gives the forces and stresses. Our own scripts take the compliance and the phonons by finite differences, and sum over the modes. Learned potentials, on structures that they relaxed, usually guide the choice of wavevectors and swelling.", "caveats": ["Learned potentials only chose its wavevectors and screened its stability.", "This first-order formula was chosen here over the full quasi-harmonic one because it matched measured expansions better, and this crystal may have been among those compared.", "Two forms have this group. This is β, with some Ta in trigonal prisms of C, and α is calculated apart."]}, "values": {"mean_linear_thermal_expansion_at_300_K_by_r²SCAN_in_10⁻⁶/K": 6.0, "mean_linear_thermal_expansion_from_300_to_1000_K_by_r²SCAN_in_10⁻⁶/K": 7.0, "mean_Grüneisen_parameter_at_300_K_by_r²SCAN": 1.75, "thermal_pressure_coefficient_at_300_K_by_r²SCAN_in_MPa/K": 4.45, "Reuss_bulk_modulus_at_300_K_by_r²SCAN_in_GPa": "241.9 (and 249.7 at 0 K without vibrations)", "heat_capacity_at_constant_pressure_at_300_K_by_r²SCAN_in_J/(K·mol_of_atoms)": 19.8, "volume_at_300_K_with_vibrations_by_r²SCAN_in_Å³_per_atom": "12.82 (and 12.71 without them)", "mean_linear_thermal_expansion_at_300_K_in_the_full_quasi-harmonic_approximation_by_r²SCAN_in_10⁻⁶/K": 6.2, "share_of_the_positive_part_of_the_expansion_at_300_K_that_modes_with_a_negative_Grüneisen_parameter_cancel_by_r²SCAN_in_%": 0}, "structure": {"cell": {"a": 3.089, "c": 24.614}, "sites": [["Ta", "4f", "1/3", "2/3", 0.0547], ["Ta", "4f", "1/3", "2/3", 0.6593], ["Al", "2c", "1/3", "2/3", 0.25], ["C", "2a", 0, 0, 0], ["C", "4e", 0, 0, 0.1104]], "relaxed_in": "r²SCAN", "starting_structure": "a calculated one from the Materials Project"}, "notes_on_the_results": {"notes": ["Thermal expansion, quasi-harmonic to first order, in the DFT code with r²SCAN. The phonons are frozen waves at 2 special wavevectors, in supercells of up to 64 atoms, with the crystal pulled and pushed by up to 0.8%. As a check, a set that samples the zone more coarsely (one special wavevector, in a supercell of 32 atoms) gives a mean coefficient of 5.8 × 10⁻⁶/K and a mean Grüneisen parameter of 1.67. Both sets were chosen by the learned potentials PET-OMAD and PET-MAD, which give 6.8 and 5.9 × 10⁻⁶/K for the mean coefficient, on structures that the potentials relaxed and DFT didn't.", "At 300 K the mean linear coefficient is 6.0 × 10⁻⁶/K. The mean coefficient is 3.3 at 100 K, 5.1 at 200 K, 6.6 at 400 K, 6.9 at 500 K, 7.2 at 700 K, 7.4 at 1000 K and 7.6 at 1300 K, and averages 7.0 from 300 to 1000 K. The modes and the stiffness are kept as at 0 K, so a real crystal's coefficient usually rises further when hot.", "At 300 K the coefficient is the mean Grüneisen parameter, 1.75, times the heat capacity, 2.55 J/(K cm³), over three times the bulk modulus, 245.1 GPa by Reuss's bound, all at the volume that zero-point motion gives at 0 K. The first two multiply to the thermal pressure coefficient, by which the pressure rises at fixed volume: 4.45 MPa/K. The full quasi-harmonic approximation, which lets the crystal soften as it swells and here, as a simplification, takes each frequency as a straight line in the strain, gives 6.2 × 10⁻⁶/K, which is no surer.", "The lowest third of the modes, at 118 cm⁻¹ on average and with 96% of their kinetic energy on Ta, have a Grüneisen parameter of 1.73, and add 2.5 × 10⁻⁶/K to the mean coefficient. For the middle third (259 cm⁻¹, 53% on Ta) those are 2.00 and 2.6, and for the highest (631 cm⁻¹, 99% on C) 1.35 and 1.0. In the coarser set of wavevectors the parameters differ from these by up to 0.16, and the frequencies by up to 18%. No mode at these wavevectors has a negative Grüneisen parameter.", "Zero-point motion changes the static crystal's volume by +0.49%, and warming to 300 K by a further +0.34%, which makes 12.82 Å³ per atom. That takes the bulk modulus from the static crystal's 249.7 GPa to 241.9. The heat capacity at 300 K is 19.6 J/(K·mol of atoms) at constant volume, and 19.8 at constant pressure. Of each, 0.2 is the electrons'.", "The calculated modes' frequencies follow, in cm⁻¹ at the volume of 0 K, with each one's Grüneisen parameter under an even pressure in brackets. At q = (0, 0, 1/4), which stands for 25.0% of the zone: 2 × 11 (2.01), 20 (1.71), 2 × 32 (2.05), 2 × 52 (2.19), 54 (1.98), 2 × 66 (2.37), 2 × 96 (1.82), 2 × 102 (1.99), 102 (1.26), 2 × 121 (1.96), 123 (1.59), 2 × 123 (2.00), 167 (1.22), 178 (1.39), 2 × 185 (2.57), 2 × 185 (2.56), 199 (1.27), 204 (1.34), 343 (2.89), 343 (2.86), 545 (1.81), 547 (1.83), 4 × 553 (1.62), 2 × 619 (1.22), 2 × 619 (1.21), 2 × 630 (1.23), 2 × 631 (1.23), 638 (1.47), 639 (1.45), 709 (1.27), 710 (1.27). At q = (1/2, 0, 1/4), which stands for 75.0% of the zone: 119 (1.44), 123 (1.74), 125 (2.40), 126 (2.24), 133 (1.28), 133 (1.19), 134 (1.15), 141 (1.87), 142 (1.87), 143 (1.39), 149 (1.45), 149 (1.50), 150 (1.69), 150 (1.74), 153 (1.33), 153 (1.34), 154 (1.75), 161 (1.72), 188 (1.57), 188 (1.58), 189 (2.90), 189 (2.89), 198 (1.61), 201 (1.67), 203 (1.84), 204 (1.88), 274 (2.35), 275 (2.35), 2 × 346 (2.62), 562 (1.75), 565 (1.73), 576 (1.49), 577 (1.49), 2 × 604 (1.45), 621 (1.45), 621 (1.46), 2 × 633 (1.17), 637 (1.18), 638 (1.18), 643 (1.32), 643 (1.31), 652 (1.28), 653 (1.28), 2 × 705 (1.23). Here q is in the reciprocal axes of the conventional cell.", "In DFT the crystal is stable at the wavevectors that were calculated, near the volume that zero-point motion gives it, and hasn't been tested elsewhere. The electrons are smeared by 0.25 eV, which can hide an instability that comes from states near the Fermi level. The crystal is stable throughout the zone in the learned potentials PET-OMAD, PET-MAD and PET-OMat, on structures that the potentials relaxed and DFT didn't. Left out are defects, melting and other changes of phase, and any anharmonicity beyond the modes' shift with strain."]}, "run_times": {"this_calculation": ["The learned potential PET-OMAD, relaxation, and quasi-harmonic phonons in supercells (16-atom unit cell): 5.6 min on 4 vCPUs (AMD EPYC).", "The learned potential PET-MAD, relaxation, and quasi-harmonic phonons in supercells (16-atom unit cell): 8.1 min on 4 vCPUs (AMD EPYC).", "The learned potential PET-OMat, relaxation, and quasi-harmonic phonons in supercells (16-atom unit cell): 5.3 min on 4 vCPUs (AMD EPYC).", "r²SCAN single point, 14 runs (16 atoms, 288 k-points): 26 to 37 s each on 4 vCPUs (Intel Xeon), summing to 7.4 min.", "r²SCAN single point, 42 runs: from 16 s (32 atoms, 64 k-points) to 6.1 min (64 atoms, 121 k-points) on 16 vCPUs, summing to 64 min.", "Together these used 19 vCPU-hours."]}}